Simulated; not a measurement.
{"formula": "Ba4Se3S", "space_group": "Pmmm", "property": "relaxed structure and formation energy", "method": {"name": "r²SCAN+rVV10", "program": "dft"}, "notes": ["A learned potential took the relaxation's first steps, and DFT finished it. No distortion of lower symmetry was looked for, except any that an order of spins or orbitals brings, so the crystal may be unstable against one.", "The hull is built from a list of measured and predicted phases of these elements, in the same method. Most of those were relaxed by a learned potential and then loosely by DFT, which in a few left the potential's cell as it was.", "A label such as Ba1 counts that element's sites, in the structure's order.", "The formation energy is relative to bcc Ba, trigonal Se and orthorhombic S₈.", "The gap in r²SCAN+rVV10 is typically 20 to 30% too narrow, by our tests."], "structure": {"cell": {"a": 4.632, "b": 6.559, "c": 9.273}, "sites": [["Ba", "1a", 0, 0, 0], ["Ba", "1c", 0, 0, 0.5], ["Ba", "2t", 0.5, 0.5, 0.2571], ["Se", "1e", 0, 0.5, 0], ["Se", "2s", 0.5, 0, 0.2514], ["S", "1g", 0, 0.5, 0.5]], "relaxed_in": "r²SCAN+rVV10", "before_relaxation": {"source": "a calculated one from the Open Quantum Materials Database", "space_group": "Pmmm", "cell": {"a": 4.686, "b": 6.622, "c": 9.381}, "sites": [["Ba", "1a", 0, 0, 0], ["Ba", "1c", 0, 0, 0.5], ["Ba", "2t", 0.5, 0.5, 0.2573], ["Se", "1e", 0, 0.5, 0], ["Se", "2s", 0.5, 0, 0.2514], ["S", "1g", 0, 0.5, 0.5]]}}, "values": {"formation_energy_eV_per_atom": -2.403, "energy_above_hull_meV_per_atom": 6, "cohesive_energy_eV_per_atom": 4.91, "band_gap_eV": 2.32, "gap_is_direct": true, "least_direct_gap_eV": 2.32, "density_g_per_cm3": 4.82, "volume_Å3_per_atom": 35.22, "magnetic_order": "none", "dimensions_of_bonding": 3, "is_polar": false, "nearest_neighbours_Å": {"Ba–S": 3.23, "Ba–Se": 3.27}, "neighbours": {"Ba1": "6 Se (2 at 3.28 and 4 at 3.29 Å) [BaSe₆ octahedron]", "Ba2": "4 Se at 3.27 Å and 2 S at 3.28 Å [BaSe₄S₂ octahedron]", "Ba3": "2 S at 3.23 Å and 4 Se (2 at 3.28 and 2 at 3.32 Å) [BaS₂Se₄ octahedron]", "Se1": "6 Ba (2 at 3.28 and 4 at 3.32 Å)", "Se2": "6 Ba (2 at 3.27, 2 at 3.28 and 2 at 3.29 Å)", "S": "6 Ba (4 at 3.23 and 2 at 3.28 Å)"}, "lowest_mixture_of_other_formulas": [{"formula": "BaSe", "space_group": "Fm-3m", "share_of_atoms": 0.75, "formation_energy_eV_per_atom": -2.395, "structure_is_from": "the Materials Project"}, {"formula": "BaS", "space_group": "Fm-3m", "share_of_atoms": 0.25, "formation_energy_eV_per_atom": -2.448, "structure_is_from": "the Materials Project"}], "energy_above_that_mixture_meV_per_atom": 6}, "notes_on_the_results": {"notes": ["Through its 6 Se, Ba1 shares edges with 12 Ba, and corners with 6 Ba (Ba–Se–Ba 180°). Through their 4 Se and 2 S, Ba2 and Ba3 each share edges with 12 Ba, and corners with 6 Ba (Ba–Se/S–Ba 178 to 180°).", "Another structure of this formula, one built by analogy with a form of Sr₄Se₃S, in space group R-3m, lies 3 meV per atom below the crystal, which counts as a tie, and has nearly the same volume.", "No moments survive from a start with parallel spins.", "The band gap is direct, at Γ. The conduction bands are as low at the zone-boundary point k = (0.5, 0, 0), to within 0.01 eV. Here k is in the reciprocal axes of the conventional cell."], "on_the_method": {"known_error": "On compounds with a large volume per atom in our tests, it missed measured formation enthalpies by 0.06 eV per atom and volumes by 1.7% on average. Its competing phases and elements may have used any of our builds. Put on one zero, their energies agreed within 0.13 meV per atom in nine of ten, but about one magnetic run in fifty ended in another state."}}, "run_times": {"relaxation_and_ground_state": ["The learned potential PET-MAD, first guess at the structure, which DFT may not use (8 atoms): 17 s on 4 vCPUs (AMD EPYC).", "r²SCAN+rVV10 single point (8 atoms, 36 k-points, spin-polarised): 10 s on 4 vCPUs (AMD EPYC).", "r²SCAN+rVV10 relaxation (8 atoms, 36 k-points, 5 steps): 13 s on 4 vCPUs (AMD EPYC).", "r²SCAN+rVV10 relaxation (8 atoms, 140 k-points, 3 steps): 12 s on 16 vCPUs (AMD EPYC).", "r²SCAN+rVV10 single point with band energies (8 atoms, 36 k-points, bands at 69 k-points): 9 s on 16 vCPUs (AMD EPYC).", "r²SCAN+rVV10 single point with band energies (8 atoms, 36 k-points, bands at 14 k-points): 9 s on 4 vCPUs (AMD EPYC).", "Together these used 8.9 vCPU-minutes."]}}